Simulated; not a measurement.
{"formula": "C2H8I6N4S2", "space_group": "C2/c", "property": "electric field gradients and quadrupole couplings", "method": {"name": "r²SCAN+rVV10", "program": "dft", "known_error": "In our tests on 74 crystals, 83 quadrupole couplings of various elements lay typically 10% from the measured ones, and within 25% four times in five, though small ones can be far off."}, "notes": ["The gradients are for atoms at rest. Vzz is the tensor's principal value of largest size. A coupling is the size of eQVzz/h, for the isotope's tabulated quadrupole moment Q (Stone, IAEA, INDC(NDS)-0833, 2021). A site's number counts its element's sites in the structure's order.", "Spin–orbit coupling is left out, which can move the gradients at and beside I. In our tests it moved some heavy elements' by next to nothing, and Bi's in Bi₂Se₃ by over half.", "Our tests had no ²H, and no ¹⁴N in a molecule. Where water or a CH₃, NH₃ or NH₄ group turns, a measured coupling is an average, and can be far smaller.", "The remaining notes are on the crystal's structure and ground state.", "In a crystal of molecules, the gap in r²SCAN+rVV10 was typically 35 to 45% narrower than by G₀W₀ in our tests.", "With spin–orbit coupling a gap in r²SCAN+rVV10 is usually too narrow, so it needn't be nearer the real one than the gap without."], "caution": "The crystal's structure or ground state is in some doubt; see the notes after the results.", "structure": {"cell": {"a": 14.042, "b": 9.379, "c": 13.654, "beta": 106.71}, "sites": [["C", "8f", 0.1325, 0.231, 0.3421], ["H", "8f", 0.1296, 0.447, 0.3303], ["H", "8f", 0.1279, 0.3819, 0.4489], ["H", "8f", 0.1318, 0.0201, 0.3779], ["H", "8f", 0.1314, 0.1366, 0.4762], ["N", "8f", 0.1337, 0.3628, 0.3775], ["N", "8f", 0.1356, 0.1214, 0.4041], ["S", "8f", 0.1301, 0.2158, 0.2152], ["I", "8f", 0.0912, 0.3688, 0.633], ["I", "8f", 0.1186, 0.052, 0.6813], ["I", "8f", 0.1485, 0.2802, 0.9595]], "relaxed_in": "r²SCAN+rVV10", "starting_structure": "a measured one from the Crystallography Open Database"}, "values": {"sites": {"C": {"Vzz_1e21_V_per_m2": 2.89, "asymmetry": 0.17}, "H1": {"Vzz_1e21_V_per_m2": 3.56, "asymmetry": 0.18, "isotope": "2H", "quadrupole_coupling_size_MHz": 0.246, "highest_NQR_line_MHz": 0.195}, "H2": {"Vzz_1e21_V_per_m2": 3.34, "asymmetry": 0.19, "isotope": "2H", "quadrupole_coupling_size_MHz": 0.231, "highest_NQR_line_MHz": 0.184}, "H3": {"Vzz_1e21_V_per_m2": 3.51, "asymmetry": 0.18, "isotope": "2H", "quadrupole_coupling_size_MHz": 0.243, "highest_NQR_line_MHz": 0.193}, "H4": {"Vzz_1e21_V_per_m2": 3.56, "asymmetry": 0.17, "isotope": "2H", "quadrupole_coupling_size_MHz": 0.246, "highest_NQR_line_MHz": 0.195}, "N1": {"Vzz_1e21_V_per_m2": -7.83, "asymmetry": 0.29, "isotope": "14N", "quadrupole_coupling_size_MHz": 3.87, "highest_NQR_line_MHz": 3.19}, "N2": {"Vzz_1e21_V_per_m2": -7.88, "asymmetry": 0.31, "isotope": "14N", "quadrupole_coupling_size_MHz": 3.89, "highest_NQR_line_MHz": 3.22}, "S": {"Vzz_1e21_V_per_m2": -20.4, "asymmetry": 0.77, "isotope": "33S", "quadrupole_coupling_size_MHz": 34.3, "highest_NQR_line_MHz": 18.7}, "I1": {"Vzz_1e21_V_per_m2": 35.6, "asymmetry": 0.61, "Vzz_axis": "towards a neighbouring I", "isotope": "127I", "quadrupole_coupling_size_MHz": 591, "highest_NQR_line_MHz": 167}, "I2": {"Vzz_1e21_V_per_m2": 142, "asymmetry": 0.09, "Vzz_axis": "towards a neighbouring S", "isotope": "127I", "quadrupole_coupling_size_MHz": 2370, "highest_NQR_line_MHz": 710}, "I3": {"Vzz_1e21_V_per_m2": 118, "asymmetry": 0.05, "Vzz_axis": "towards a neighbouring I", "isotope": "127I", "quadrupole_coupling_size_MHz": 1971, "highest_NQR_line_MHz": 591}}}, "ground_state": {"method": "r²SCAN+rVV10", "program": "dft", "energy_above_hull_meV_per_atom": 70, "magnetic_order": "none"}, "notes_on_the_results": {"notes": ["By Löwdin's projections, I1's p orbital along the axis of Vzz holds 1.61 electrons, and the two across it 1.86 each on average; I2's p orbital along the axis of Vzz holds 1.04 electrons, and the two across it 1.95 each on average; I3's p orbital along the axis of Vzz holds 1.19 electrons, and the two across it 1.96 each on average. These counts move charge from anions to cations, so they compare only between sites with like neighbours, and to about 0.03 electron. In our tests such counts followed large changes of a gradient, but not always those of about 10%.", "The remaining notes are on the crystal's structure and ground state.", "The ground state's band edges weren't searched for again with spin–orbit coupling, so its gap with that may be too wide."]}, "run_times": {"this_property": ["r²SCAN+rVV10 single point with electric field gradients (44 atoms, 48 k-points): 53 s on 16 vCPUs (Intel Xeon).", "r²SCAN+rVV10 single point (44 atoms, 48 k-points): 49 s on 16 vCPUs (Intel Xeon).", "Together these used 27 vCPU-minutes."]}}